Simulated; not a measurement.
{"material": "amorphous HfSiO₄", "defect": "Mo in place of Si", "method": "These results are calculated by density functional theory, in the hybrid HSE06 unless a key names another functional. The film is modelled by 6 periodic cells, with no surface, which were chosen from 8 for a low energy, a wide gap and few dangling bonds. First the learned potential PET-MAD-S 1.6 quenched them from the melt at about 70 K/ps, with springs to keep hot anions from pairing. r²SCAN then aged each by keeping whichever of over 100 local disturbances lowered it, and r²SCAN+rVV10 relaxed it to zero stress. Plain r²SCAN then relaxed its atoms once more. Each site is a random Si atom of a cell. The film only relaxes about the defect, and isn't melted or annealed with it, so an impurity that was there during growth may be bonded otherwise. Our plane-wave PAW DFT code relaxed each charge at fixed volume and spin, first in r²SCAN (500 eV) from distorted starts and from the neighbouring charges' structures, and then in HSE06 (450 eV) from the best of those, at Γ. Spin–orbit coupling and zero-point motion are left out. Charged cells have Kumagai and Oba's correction, and vertical levels that of Gake et al., both in our own code, with the film's dielectric constants from perturbation theory in r²SCAN, at Γ in one to three of its cells.", "known_error": "In our tests, mostly on vacancies, H and main-group guests in oxides and nitrides, a site's thermodynamic level in HSE06 moved by 0.05 eV in VASP at the same structures (root mean square), by 0.2 in a cell four times as large, and by 0.2 with 60% more starts, which moved a mean of six sites by 0.1. Most hardly moved, and a few by 1 eV or more. Those starts moved HSE06's vertical levels by 0.4 eV, and formation energies in both HSE06 and r²SCAN by 0.2, apart from two sites in Si₃N₄. Where we compared them, HSE06's gaps of such cells lay from about 1.5 eV under measured ones (SiO₂ and AlN) to about 1 over (Nb₂O₅), so whether a level near an edge is in a real film's gap isn't settled.", "check_against_measurements": "In HSE06, eleven vertical levels in amorphous oxides were 0.9 eV from measured absorption, photoemission and detrapping energies (root mean square), which misses our bar of 0.6, though an absorption also has the attraction that these leave out. The error in a change was 1.2 eV, against 2.1 for predicting none. HSE06's thermodynamic levels in two silicate glasses failed against redox potentials in melts: under 80% of pairs were in order, and changes were worse than predicting none. A melt compensates each charge and these cells don't, and the errors follow the defect's charge, by about 1 eV for each unit.", "definitions": "A level is the Fermi level at which two relaxed charges are equal in energy, whatever barrier lies between them. A vertical level keeps the atoms of its first charge, and has no attraction between electron and hole. Each method's edges are its own highest filled and lowest empty levels of the same cell with nothing added. They can be tail states, and they and the film's own traps can lie on the miscoordinated atoms that a fast quench leaves. U is the level at which a charge gains an electron less that at which it loses one. It is given only at sites where every carrier is on or beside the defect, and the spin on the Mo changes in both steps with no bond between anions made or broken, so its mean needn't be the difference of the mean levels. A carrier counts as spread if under about half of it lies in a sphere of 15 atoms' volume. So small a cell can't hold a shallow, hydrogen-like state. A state with no unpaired electron is spin-restricted. Each method has its own state of each charge, which is the lowest that it found, except that one with a spread carrier has to be 0.7 eV lower to count, and one with a carrier trapped elsewhere 0.5 eV. Charges that weren't tried can be lower, as the film itself can trap further carriers. A bond is any contact within 0.45 Å of the covalent radii's sum that no third atom bridges at over 80°. Formation energies have the Fermi level at the method's own valence edge, and exchange atoms with bcc Mo and Si. They leave out what the glass itself gained, where undoing the defect shows a gain. If the Mo held all the change, its formal valence would be the charge plus 4. An atom's spin or share is that in its Voronoi cell.", "charges_tried": ["+2", "+1", "0", "−1"], "site": "5 of 6", "place_angstrom": [0.51, 8.15, 11.15], "bonds_of_the_Si_that_was_there_in_r2scan": "O at 1.60, O at 1.61, O at 1.64, O at 1.67 Å", "the_host_cells_atoms_by_number_of_bonds_in_r2scan": {"Hf": {"5": 5, "6": 9, "7": 4}, "O": {"2": 40, "3": 29, "4": 3}, "Si": {"4": 18}}, "structure_before_relaxing_made_from_the_r2scan_host": {"lattice_angstrom": [[11.917, 0.089, -0.048], [0.1, 10.959, -0.023], [-0.044, -0.022, 11.707]], "positions_angstrom": {"Hf1": [8.77, 1.28, 11.3], "Hf2": [3.52, 7.93, 1.06], "Hf3": [5.63, 10.28, 0.23], "Hf4": [7.26, 10.35, 9.0], "Hf5": [11.68, 1.98, 4.82], "Hf6": [3.83, 9.63, 4.35], "Hf7": [6.43, 8.06, 6.2], "Hf8": [4.87, 8.41, 9.19], "Hf9": [7.52, 6.52, 8.94], "Hf10": [10.15, 3.34, 2.2], "Hf11": [7.11, 8.44, 2.9], "Hf12": [7.24, 3.29, 9.19], "Hf13": [11.33, 5.19, 5.19], "Hf14": [0.29, 3.2, 10.49], "Hf15": [1.76, 10.79, 9.39], "Hf16": [8.92, 8.49, 11.28], "Hf17": [0.06, 0.48, 0.44], "Hf18": [10.35, 4.05, 7.98], "O19": [3.36, 3.97, 8.41], "O20": [3.06, 6.53, 9.05], "O21": [10.43, 0.71, 10.25], "O22": [10.52, 1.32, 3.08], "O23": [12.01, 10.23, 8.63], "O24": [5.75, 6.94, 8.07], "O25": [9.33, 9.65, 9.22], "O26": [10.73, 4.71, 10.14], "O27": [1.11, 6.04, 4.98], "O28": [8.04, 8.33, 4.79], "O29": [8.25, 10.84, 2.82], "O30": [1.53, 7.56, 7.08], "O31": [10.36, 8.79, 5.96], "O32": [9.82, 6.41, 4.9], "O33": [5.85, 2.89, 10.71], "O34": [8.52, 4.91, 8.46], "O35": [10.9, 3.3, 6.06], "O36": [6.68, 6.6, 2.67], "O37": [0.69, 7.6, 9.62], "O38": [2.1, 0.93, 7.92], "O39": [6.04, 6.36, 5.38], "O40": [10.88, 8.17, 11.49], "O41": [10.05, 0.55, 7.5], "O42": [5.52, 9.01, 1.8], "O43": [1.62, 1.9, 5.44], "O44": [7.21, 8.32, 9.88], "O45": [6.12, 0.85, 1.35], "O46": [4.07, 4.96, 10.86], "O47": [11.17, 2.48, 0.46], "O48": [8.79, 6.39, 10.75], "O49": [5.72, 9.12, 4.58], "O50": [7.51, 0.25, 7.24], "O51": [1.34, 0.48, 1.91], "O52": [11.59, 3.72, 3.56], "O53": [8.39, 8.41, 1.4], "O54": [8.7, 1.75, 5.4], "O55": [8.72, 2.66, 7.79], "O56": [5.89, 9.38, 7.68], "O57": [8.45, 2.06, 1.49], "O58": [3.17, 10.62, 5.87], "O59": [5.26, 4.59, 3.55], "O60": [1.71, 7.49, 0.34], "O61": [3.64, 10.64, 0.53], "O62": [10.53, 9.63, 3.43], "O63": [11.61, 11.06, 5.31], "O64": [3.98, 2.03, 6.62], "O65": [7.8, 10.4, 11.31], "O66": [11.17, 5.58, 7.12], "O67": [5.84, 3.29, 7.88], "O68": [8.3, 7.44, 7.07], "O69": [1.64, 4.57, 10.28], "O70": [4.63, 8.21, 11.17], "O71": [11.74, 2.81, 8.69], "O72": [3.7, 0.37, 3.22], "O73": [0.91, 9.76, 11.18], "O74": [3.19, 7.84, 5.03], "O75": [5.96, 4.7, 0.99], "O76": [5.39, 10.35, 9.91], "O77": [4.39, 4.5, 6.05], "O78": [10.21, 10.81, 1.0], "O79": [7.63, 1.3, 9.68], "O80": [8.87, 3.71, 3.67], "O81": [2.84, 9.01, 8.9], "O82": [6.82, 2.05, 3.62], "O83": [2.78, 9.19, 2.49], "O84": [6.51, 5.19, 10.09], "O85": [8.66, 3.46, 10.85], "O86": [9.91, 4.9, 1.0], "O87": [6.94, 3.88, 5.46], "O88": [0.75, 8.63, 4.77], "O89": [1.23, 1.33, 10.74], "O90": [4.13, 6.35, 1.94], "Si91": [8.7, 1.27, 6.96], "Si92": [7.29, 1.24, 2.34], "Si93": [7.84, 2.89, 4.58], "Si94": [2.66, 1.13, 6.41], "Si95": [5.55, 4.38, 11.16], "Si96": [5.65, 4.84, 5.11], "Si97": [10.5, 10.73, 8.84], "Si98": [9.23, 7.66, 5.71], "Si99": [9.9, 10.86, 2.62], "Si100": [9.46, 4.92, 11.15], "Si101": [11.31, 9.56, 4.89], "Si102": [1.93, 7.63, 8.61], "Si103": [4.38, 3.44, 7.26], "Si104": [5.5, 5.56, 2.29], "Si105": [2.92, 10.8, 1.99], "Si106": [3.04, 4.97, 9.63], "Si107": [1.69, 7.47, 5.45], "Mo108": [0.51, 8.15, 11.15]}}, "gap_in_hse06_ev": 5.92, "gap_in_r2scan_ev": 4.71, "levels": [{"charges": "+2/+1", "above_valence_edge_in_hse06_ev": 1.87, "below_conduction_edge_in_hse06_ev": 4.05, "above_valence_edge_in_r2scan_ev": 1.25}, {"charges": "+1/0", "above_valence_edge_in_hse06_ev": 3.13, "below_conduction_edge_in_hse06_ev": 2.79, "above_valence_edge_in_r2scan_ev": 2.38}, {"charges": "0/−1", "above_valence_edge_in_hse06_ev": 4.35, "below_conduction_edge_in_hse06_ev": 1.57, "above_valence_edge_in_r2scan_ev": 3.52}], "vertical_levels": [{"from_charge": "+2", "to_charge": "+1", "above_valence_edge_in_hse06_ev": 3.33, "below_conduction_edge_in_hse06_ev": 2.59}, {"from_charge": "+1", "to_charge": "+2", "above_valence_edge_in_hse06_ev": 0.73, "below_conduction_edge_in_hse06_ev": 5.19}, {"from_charge": "+1", "to_charge": "0", "above_valence_edge_in_hse06_ev": 4.67, "below_conduction_edge_in_hse06_ev": 1.25}, {"from_charge": "0", "to_charge": "+1", "above_valence_edge_in_hse06_ev": 0.98, "below_conduction_edge_in_hse06_ev": 4.94}, {"from_charge": "0", "to_charge": "−1", "above_valence_edge_in_hse06_ev": 5.6, "below_conduction_edge_in_hse06_ev": 0.32}, {"from_charge": "−1", "to_charge": "0", "above_valence_edge_in_hse06_ev": 2.16, "below_conduction_edge_in_hse06_ev": 3.76}], "u_by_charge_in_hse06_ev": {"+1": 1.26, "0": 1.23}, "states_in_hse06": [{"charge": "+2", "unpaired_electrons": 0, "lowest_of_the_charges_tried_at_fermi_levels": "below 1.87 eV", "formation_energy_in_r2scan_ev": 0.81, "correction_included_in_hse06_ev": 1.01, "bonds_of_the_added_Mo": "O at 1.72, O at 1.73, O at 1.75, O at 1.80 Å", "unpaired_electrons_tried_in_either_method": [0], "starts": {"HSE06": 1, "r²SCAN": 7}, "largest_force_ev_per_angstrom": 0.023, "relaxed_positions_of_atoms_that_moved_over_0.15_angstrom": {"Hf2": [3.72, 7.91, 1.22], "Hf16": [8.73, 8.52, 11.26], "Hf17": [-0.03, 0.68, 0.55], "O21": [10.35, 0.81, 10.34], "O23": [12.0, 10.22, 8.92], "O40": [10.78, 7.96, 11.68], "O47": [11.26, 2.64, 0.52], "O59": [5.41, 4.52, 3.57], "O60": [1.73, 7.25, 0.55], "O73": [0.93, 9.71, 11.41], "Mo108": [0.52, 8.02, 11.26]}}, {"charge": "+1", "unpaired_electrons": 1, "carriers": "on or beside the defect", "lowest_of_the_charges_tried_at_fermi_levels": "above 1.87 eV and below 3.13 eV", "formation_energy_in_r2scan_ev": 2.06, "correction_included_in_hse06_ev": 0.26, "bonds_of_the_added_Mo": "O at 1.77, O at 1.77, O at 1.88, O at 1.88 Å", "atoms_with_most_spin": [{"atom": "Mo108", "spin": 0.77}], "unpaired_electrons_tried_in_either_method": [1], "starts": {"HSE06": 1, "r²SCAN": 11}, "largest_force_ev_per_angstrom": 0.018, "relaxed_positions_of_atoms_that_moved_over_0.15_angstrom": {"Hf1": [8.41, 1.67, 11.13], "Hf2": [3.58, 7.97, 1.2], "Hf3": [5.73, 10.08, 0.3], "Hf4": [7.15, 10.46, 8.92], "Hf5": [11.78, 1.98, 4.67], "Hf6": [3.85, 9.66, 4.2], "Hf9": [7.65, 6.62, 8.95], "Hf11": [6.95, 8.57, 3.02], "Hf12": [7.36, 3.45, 8.93], "Hf13": [11.37, 5.24, 5.03], "Hf14": [0.26, 3.38, 10.65], "Hf16": [8.72, 8.82, 11.24], "Hf17": [-0.12, 0.55, 0.43], "Hf18": [10.35, 4.02, 7.68], "O19": [3.2, 3.99, 8.31], "O20": [3.19, 6.46, 9.24], "O21": [10.19, 0.84, 10.35], "O23": [11.87, 10.27, 8.82], "O26": [11.1, 5.19, 10.79], "O27": [1.12, 6.11, 4.83], "O30": [1.88, 7.35, 7.03], "O33": [6.52, 2.88, 10.93], "O34": [8.62, 5.02, 8.29], "O35": [10.97, 3.28, 5.9], "O37": [0.7, 7.38, 9.44], "O38": [2.02, 0.74, 7.88], "O40": [10.61, 8.12, 11.68], "O41": [10.01, 0.66, 7.59], "O42": [5.15, 9.02, 2.15], "O45": [6.11, 0.65, 1.47], "O46": [4.33, 4.51, 10.73], "O48": [8.81, 6.55, 10.72], "O50": [7.52, 0.15, 7.1], "O51": [1.3, 0.58, 1.75], "O53": [7.5, 8.83, 1.05], "O54": [8.7, 1.64, 5.3], "O55": [8.64, 2.75, 7.48], "O60": [1.77, 7.24, 0.45], "O61": [3.64, 10.46, 0.49], "O65": [7.69, 10.7, 11.13], "O66": [11.23, 5.57, 6.96], "O67": [5.7, 3.38, 8.01], "O69": [1.84, 4.48, 10.48], "O70": [4.75, 8.15, 11.31], "O71": [11.57, 3.12, 8.85], "O72": [3.59, 0.39, 3.11], "O74": [3.21, 7.84, 4.81], "O75": [6.13, 4.81, 1.0], "O78": [10.2, 10.55, 1.03], "O79": [7.63, 1.44, 9.31], "O83": [2.54, 9.23, 2.45], "O84": [6.66, 5.18, 10.04], "O85": [8.99, 3.67, 10.57], "O86": [9.53, 4.94, 1.13], "O88": [0.78, 8.69, 5.0], "O89": [1.04, 1.32, 10.67], "Si95": [5.86, 4.33, 11.19], "Si97": [10.39, 10.86, 8.96], "Si100": [9.55, 5.13, 11.24], "Si102": [2.07, 7.49, 8.59], "Si106": [3.17, 4.83, 9.68], "Mo108": [0.38, 7.87, 11.23]}}, {"charge": "0", "unpaired_electrons": 2, "carriers": "on or beside the defect", "lowest_of_the_charges_tried_at_fermi_levels": "above 3.13 eV and below 4.35 eV", "formation_energy_in_r2scan_ev": 4.44, "bonds_of_the_added_Mo": "O at 1.84, O at 1.86, O at 1.92, O at 1.98 Å", "atoms_with_most_spin": [{"atom": "Mo108", "spin": 1.61}], "other_minima": [{"uncorrected_energy_over_this_in_hse06_ev": 0.1, "unpaired_electrons": 2}], "unpaired_electrons_tried_in_either_method": [0, 2], "starts": {"HSE06": 2, "r²SCAN": 17}, "largest_force_ev_per_angstrom": 0.037, "relaxed_positions_of_atoms_that_moved_over_0.15_angstrom": {"Hf1": [8.89, 1.44, 11.35], "Hf2": [3.17, 7.68, 0.86], "Hf3": [5.45, 10.48, 0.34], "Hf4": [7.24, 10.53, 9.06], "Hf6": [3.9, 9.58, 3.99], "Hf8": [5.01, 8.44, 9.31], "Hf9": [7.67, 6.61, 8.99], "Hf11": [7.07, 8.57, 2.99], "Hf14": [0.29, 2.88, 10.5], "Hf15": [1.78, 10.46, 9.25], "Hf16": [8.76, 8.71, 11.37], "Hf17": [-0.14, -0.16, 0.1], "O19": [3.52, 3.58, 8.47], "O20": [2.93, 6.07, 8.81], "O21": [10.34, 0.55, 10.18], "O23": [11.9, 10.03, 8.67], "O24": [5.86, 6.99, 8.17], "O25": [9.16, 9.62, 9.07], "O26": [10.94, 4.71, 10.14], "O27": [1.06, 5.99, 4.69], "O29": [8.18, 10.97, 2.88], "O30": [1.9, 7.43, 6.7], "O34": [8.66, 4.98, 8.51], "O36": [6.53, 6.76, 2.71], "O37": [0.66, 7.26, 9.04], "O38": [2.2, 0.54, 7.78], "O39": [5.82, 6.43, 5.51], "O40": [10.82, 8.89, 11.38], "O42": [5.48, 9.36, 2.03], "O43": [1.75, 1.79, 5.45], "O44": [7.14, 8.33, 10.06], "O45": [6.1, 1.03, 1.36], "O47": [10.98, 2.26, 0.32], "O48": [9.06, 6.5, 10.76], "O50": [7.45, 0.44, 7.31], "O51": [1.02, 0.27, 1.63], "O52": [11.72, 3.64, 3.51], "O55": [8.85, 2.73, 7.82], "O58": [3.3, 10.46, 5.61], "O60": [1.5, 6.78, 0.25], "O61": [3.56, 11.04, 0.41], "O64": [4.13, 1.77, 6.62], "O66": [11.31, 5.55, 7.01], "O67": [6.01, 3.18, 7.83], "O69": [1.81, 4.08, 10.37], "O70": [4.46, 8.31, 11.28], "O72": [3.32, 0.37, 3.08], "O73": [1.32, 9.33, 11.1], "O74": [3.11, 7.8, 4.42], "O77": [4.44, 4.29, 6.06], "O78": [10.05, 10.88, 1.05], "O79": [7.73, 1.43, 9.73], "O80": [9.02, 3.79, 3.68], "O81": [2.94, 8.66, 8.78], "O82": [6.85, 2.25, 3.62], "O83": [2.7, 9.17, 2.08], "O84": [6.65, 5.28, 10.13], "O85": [8.77, 3.57, 10.86], "O86": [10.13, 4.9, 0.98], "O87": [7.04, 4.11, 5.41], "O88": [0.67, 8.57, 4.62], "O89": [1.06, 0.93, 10.56], "Si93": [7.91, 3.05, 4.57], "Si94": [2.81, 0.9, 6.31], "Si97": [10.4, 10.63, 8.74], "Si100": [9.65, 4.97, 11.13], "Si102": [2.08, 7.31, 8.26], "Si103": [4.52, 3.19, 7.25], "Si105": [2.67, 10.82, 1.75], "Si106": [3.09, 4.64, 9.59], "Si107": [1.71, 7.41, 5.08], "Mo108": [0.31, 7.64, 10.83]}}, {"charge": "−1", "unpaired_electrons": 3, "carriers": "on or beside the defect", "lowest_of_the_charges_tried_at_fermi_levels": "above 4.35 eV", "formation_energy_in_r2scan_ev": 7.95, "correction_included_in_hse06_ev": -0.01, "bonds_of_the_added_Mo": "O at 1.93, O at 2.02, O at 2.06, O at 2.24, O at 2.42 Å", "atoms_with_most_spin": [{"atom": "Mo108", "spin": 2.44}, {"atom": "O60", "spin": 0.14, "from_the_added_atom_angstrom": 1.9, "bonds": "Mo at 1.93, Hf at 1.95 Å"}], "other_minima": [{"uncorrected_energy_over_this_in_hse06_ev": 0.05, "unpaired_electrons": 1}], "unpaired_electrons_tried_in_either_method": [1, 3], "starts": {"HSE06": 3, "r²SCAN": 18}, "largest_force_ev_per_angstrom": 0.013, "relaxed_positions_of_atoms_that_moved_over_0.15_angstrom": {"Hf1": [8.99, 1.47, 11.32], "Hf2": [2.75, 7.82, 0.62], "Hf3": [5.19, 10.53, 0.44], "Hf4": [7.25, 10.67, 9.09], "Hf5": [11.92, 1.87, 4.92], "Hf6": [3.85, 9.55, 4.02], "Hf8": [5.14, 8.47, 9.48], "Hf9": [7.79, 6.72, 9.07], "Hf10": [10.36, 3.19, 2.22], "Hf11": [6.95, 8.64, 3.06], "Hf12": [7.35, 3.52, 9.25], "Hf14": [0.41, 2.65, 10.52], "Hf15": [1.66, 9.98, 9.24], "Hf16": [8.83, 8.9, 11.52], "Hf17": [-0.08, -0.35, 0.04], "Hf18": [10.52, 4.05, 8.0], "O19": [3.57, 3.51, 8.48], "O20": [2.38, 5.73, 8.76], "O21": [10.35, 0.54, 10.13], "O23": [11.8, 10.12, 8.42], "O24": [5.96, 6.99, 8.3], "O25": [9.09, 9.7, 8.92], "O26": [11.14, 4.72, 10.21], "O27": [1.05, 5.93, 4.72], "O28": [7.95, 8.22, 4.86], "O29": [8.2, 11.0, 2.89], "O30": [1.89, 7.38, 6.74], "O33": [5.89, 3.18, 10.68], "O34": [8.77, 5.07, 8.63], "O36": [6.2, 6.93, 2.68], "O37": [0.85, 7.82, 9.14], "O38": [2.45, 0.23, 8.04], "O39": [5.63, 6.44, 5.63], "O40": [10.86, 8.85, 11.22], "O41": [9.89, 0.65, 7.36], "O42": [5.38, 9.6, 2.24], "O43": [1.75, 1.65, 5.82], "O44": [7.26, 8.31, 10.26], "O45": [6.19, 1.02, 1.25], "O46": [4.18, 5.25, 10.52], "O47": [11.03, 2.24, 0.31], "O48": [9.42, 6.52, 10.84], "O49": [5.69, 9.14, 4.77], "O50": [7.31, 0.63, 7.35], "O51": [0.83, 0.25, 1.68], "O52": [11.81, 3.54, 3.59], "O53": [8.24, 8.53, 1.55], "O54": [8.48, 1.98, 5.4], "O55": [8.81, 2.88, 7.78], "O56": [6.06, 9.41, 7.88], "O58": [3.36, 10.36, 5.72], "O59": [4.9, 4.9, 3.55], "O60": [1.29, 6.72, -0.08], "O61": [3.44, 11.28, 0.65], "O64": [4.22, 1.66, 6.76], "O65": [7.97, 10.65, 11.23], "O66": [11.33, 5.53, 7.03], "O67": [6.06, 3.34, 7.8], "O69": [2.03, 3.73, 10.56], "O70": [4.39, 8.5, 11.4], "O72": [3.0, 0.36, 3.3], "O73": [1.56, 9.39, 11.25], "O74": [3.08, 7.77, 4.45], "O75": [5.71, 4.97, 1.01], "O76": [5.47, 10.43, 10.12], "O77": [4.38, 4.16, 6.0], "O78": [10.07, 10.75, 1.06], "O79": [7.74, 1.58, 9.75], "O80": [9.08, 3.81, 3.65], "O81": [3.22, 8.36, 8.77], "O82": [6.84, 2.34, 3.46], "O83": [2.6, 9.19, 2.1], "O84": [6.79, 5.42, 10.29], "O85": [8.88, 3.6, 10.84], "O86": [10.24, 4.82, 1.05], "O87": [6.93, 4.25, 5.18], "O88": [0.62, 8.49, 4.66], "O89": [1.01, 0.72, 10.44], "O90": [3.73, 6.52, 1.72], "Si91": [8.57, 1.51, 6.94], "Si92": [7.32, 1.38, 2.28], "Si93": [7.84, 3.14, 4.46], "Si94": [2.89, 0.74, 6.56], "Si95": [5.58, 4.67, 11.14], "Si96": [5.45, 4.94, 5.08], "Si97": [10.34, 10.71, 8.63], "Si100": [9.82, 4.91, 11.19], "Si102": [2.08, 7.22, 8.3], "Si103": [4.57, 3.15, 7.26], "Si104": [5.08, 5.84, 2.25], "Si105": [2.48, 10.84, 1.9], "Si106": [3.05, 4.52, 9.6], "Si107": [1.7, 7.35, 5.12], "Mo108": [-0.35, 6.99, 10.6]}}]}